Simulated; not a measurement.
{"formula": "GdPS", "space_group": "Pnma", "property": "lattice thermal conductivity", "of": {"temperature_K": 600}, "method": {"name": "the phonons' Boltzmann equation with three-phonon, four-phonon and isotope scattering but none by spins, and wave-like tunnelling between branches, on forces from r²SCAN", "program": "The DFT code, phono3py 4.13 and FourPhonon 1.3, with our own scripts for the force constants", "known_error": "In our test of r²SCAN near 300 K on 44 crystals that are bonded in three dimensions, it lay typically 13% above single crystals' measured values and 50% above polycrystals', and one in ten was off by a factor of 2. None of those was a metal or a magnet, or held hydrogen."}, "notes": ["The conductivity is a mean over directions, for the perfect lattice as it is at 0 K, whether or not that survives to this temperature.", "The strongest bonds set the cubic forces' share, which says little of a loosely held atom.", "The carriers' medians are weighted by the heat that each mode carries, and that of the free path needn't be the product of the other two. These medians follow whichever modes still carry the heat, so more scattering can raise them.", "The carriers' speed along a direction is only its part that way, and the figures that name no direction are of the mean.", "Branches are counted from the lowest at each wavevector.", "The phonons' mesh has 243 wavevectors, and a listed mode's share of the heat is that of all its equivalent wavevectors together. The modes nearest Γ also stand for the longer waves that the mesh misses, so their shares, and those of the lowest frequencies, depend on the mesh.", "Tunnelling between branches is in the conductivity, and is left out of the shares of the heat and of the medians.", "An element's sites are numbered in the order in which the structure lists them.", "The heat capacity and the diffusivity too are the vibrations' alone.", "Wavevectors q are in the reciprocal axes of the conventional cell.", "The remaining notes are on the crystal's structure and ground state.", "r²SCAN can choose the wrong magnetic order, or give one to a crystal that really has none."], "caution": "Some of these results are doubtful; see the notes after them.", "values": {"conductivity_W_per_m_K": 3.1, "conductivity_by_axis_W_per_m_K": {"a": 3.4, "b": 4.3, "c": 1.7}, "isotopically_pure_conductivity_W_per_m_K": 3.1, "conductivity_in_100_nm_grains_W_per_m_K": 2.4, "conductivity_by_axis_within_one_100_nm_grain_W_per_m_K": {"a": 2.6, "b": 3.4, "c": 1.3}, "frequency_below_which_heat_is_carried_in_100_nm_grains_cm-1": {"50%": 73, "90%": 166}, "percent_of_heat_by_the_lowest_three_branches_in_100_nm_grains": 38, "lattice_thermal_diffusivity_mm2_per_s": 1.6, "isochoric_heat_capacity_MJ_per_m3_K": 1.96, "heat_carriers": {"median_free_path_nm": 17, "median_speed_km_per_s": 2.5, "median_lifetime_ps": 6.7, "percent_of_heat_capacity_that_carries_half_the_heat": 1.6}, "heat_carriers_along_the_best_direction": {"median_speed_km_per_s": 2.0, "median_lifetime_ps": 6.0, "percent_of_heat_capacity_that_carries_half_the_heat": 1.5}, "heat_carriers_along_the_worst_direction": {"median_speed_km_per_s": 1.9, "median_lifetime_ps": 11, "percent_of_heat_capacity_that_carries_half_the_heat": 0.27}, "frequency_below_which_heat_is_carried_cm-1": {"50%": 64, "90%": 146}, "percent_of_heat_by_frequency_cm-1": {"0 to 25": 9, "25 to 50": 29, "50 to 75": 22, "75 to 100": 15, "100 to 125": 8, "125 to 150": 8, "150 to 175": 2, "175 to 200": 2, "200 to 225": 1, "225 to 250": 1, "over 250": 4}, "percent_of_heat_by_branch": {"1": 19, "2": 17, "3": 12, "4": 4, "5": 8, "6": 5, "7 to 72": 36}, "modes_that_carry_the_most_heat": [{"branch": 5, "at": "q = (1/9, 1/9, 1/3)", "equivalent_wavevectors": 8, "frequency_cm-1": 56, "speed_km_per_s": 4.4, "lifetime_ps": 11, "percent_of_heat": 2.9}, {"branch": 3, "at": "q = (1/9, 1/9, 0)", "equivalent_wavevectors": 4, "frequency_cm-1": 48, "speed_km_per_s": 4.7, "lifetime_ps": 16, "percent_of_heat": 2.6}, {"branch": 2, "at": "q = (0, 1/9, 0)", "equivalent_wavevectors": 2, "frequency_cm-1": 20, "speed_km_per_s": 2.9, "lifetime_ps": 55, "percent_of_heat": 2.1}, {"branch": 2, "at": "q = (1/9, 0, 0)", "equivalent_wavevectors": 2, "frequency_cm-1": 19, "speed_km_per_s": 2.8, "lifetime_ps": 58, "percent_of_heat": 2.0}, {"branch": 1, "at": "q = (1/9, 1/9, 1/3)", "equivalent_wavevectors": 8, "frequency_cm-1": 34, "speed_km_per_s": 2.8, "lifetime_ps": 18, "percent_of_heat": 1.9}, {"branch": 2, "at": "q = (0, 1/9, 1/3)", "equivalent_wavevectors": 4, "frequency_cm-1": 31, "speed_km_per_s": 3.2, "lifetime_ps": 20, "percent_of_heat": 1.6}, {"branch": 1, "at": "q = (1/9, 0, 1/3)", "equivalent_wavevectors": 4, "frequency_cm-1": 26, "speed_km_per_s": 2.7, "lifetime_ps": 27, "percent_of_heat": 1.5}, {"branch": 1, "at": "q = (0, 1/9, 1/3)", "equivalent_wavevectors": 4, "frequency_cm-1": 26, "speed_km_per_s": 2.7, "lifetime_ps": 26, "percent_of_heat": 1.5}], "heat_capacity_weighted_anharmonic_linewidth_percent_of_frequency": 2.1, "cubic_forces_at_classical_thermal_displacements_percent_of_harmonic": 23, "four_phonon_percent_of_heat_carrying_phonons_scattering": 8, "tunnelling_percent_of_conductivity": 7}, "structure": {"cell": {"a": 5.442, "b": 5.391, "c": 16.828}, "sites": [["Gd", "4c", 0.0133, 0.25, 0.1475], ["Gd", "4c", 0.4852, 0.25, 0.8621], ["P", "8d", 0.2011, 0.5408, 0.9971], ["S", "4c", 0.0096, 0.25, 0.317], ["S", "4c", 0.4865, 0.25, 0.6889]], "relaxed_in": "r²SCAN", "starting_structure": "a measured one from the Crystallography Open Database"}, "ground_state": {"method": "r²SCAN", "program": "dft", "energy_above_hull_meV_per_atom": 0, "magnetic_order": "antiferromagnetic"}, "notes_on_the_results": {"notes": ["The force constants were fitted to the forces in 30 randomly displaced supercells, without the long-range forces of Born charges, which couldn't be calculated.", "The forces are those of the antiferromagnetic state that was calculated, at 0 K. Its spins then have less symmetry than the crystal, so the fit averages the force constants over their domains, and misses the harmonic forces by 1.6%. Heat that the spins carry is left out, and so is their scattering of phonons. That scattering would lower the lattice's part, above all where the spins are disordered. In our test at 300 K, MnF₂, MnO and MnTe, and NiO and Fe₂O₃ with a U, came out at 0.7 to 1.4 times their measured conductivities, but Cr₂O₃ at 3.4 times.", "The conductivity would be 10% higher without four-phonon scattering, and 1% lower in the relaxation-time approximation.", "Our own correction for the longest sound waves, which phono3py's mesh samples poorly, gives 11% of the conductivity.", "The grains' walls are taken to scatter every phonon. The conductivity in grains includes 0.20 W/(m K) of tunnelling, which was calculated again with the walls' scattering added to the modes' widths. The values by axis within one grain include tunnelling.", "Tunnelling isn't calculated again for the mean values without four-phonon scattering and with one isotope of each element, but is held at 0.20 W/(m K).", "By the fitted force constants, the lowest optical mode at Γ is 44 cm⁻¹, moving the atoms mostly along b, with 83% of its kinetic energy on Gd (42% on Gd2 and 42% on Gd1) and 16% on S; and the lowest mode of the waves that double the cell, at q = (0, 0, 1/2), is 26 cm⁻¹, moving the atoms mostly along a, with 74% of its kinetic energy on Gd (37% on Gd2 and 37% on Gd1), 14% on S and 12% on P. Under 40 cm⁻¹ the fit can be off by tens of cm⁻¹, and can hide a weak instability. A mode can be low because its atoms are heavy, so these shares needn't show which atom is held most loosely.", "A separate calculation of its harmonic spectrum, by frozen waves, found no imaginary mode at its own wavevectors.", "The remaining notes are on the crystal's structure and ground state.", "Learned potentials relaxed some other structures of this formula and put them higher, and DFT didn't calculate them, so one may still be lower.", "At its size, the gap in r²SCAN is typically 20 to 40% too narrow, by our tests, and can be under half the real one."]}, "run_times": {"this_property": ["Drawing of randomly displaced supercells: 4 s on 4 vCPUs (AMD EPYC).", "r²SCAN single point, 32 runs (spin-polarised): from 68 s (144 atoms, 2 k-points) to 6.7 min (144 atoms, 12 k-points) on 16 vCPUs (AMD EPYC), summing to 88 min.", "r²SCAN single point, 2 runs (240 atoms, 2×2×2 k-mesh, spin-polarised): 8.7 to 11 min each on 32 vCPUs (Intel Xeon).", "PBEsol single point, 3 runs (48 atoms, spin-polarised): from 18 s (16 k-points) to 53 s (64 k-points) on 16 vCPUs (AMD EPYC), summing to 1.7 min.", "PBEsol relaxation (48 atoms, 18 k-points, spin-polarised, 8 steps): 74 s on 16 vCPUs (AMD EPYC).", "PBEsol single point with band energies, 2 runs (48 atoms, 50 k-points, spin-polarised): 62 s (bands at 15 k-points) and 2.0 min (bands at 70 k-points) on 16 vCPUs (AMD EPYC).", "phono3py and FourPhonon, phonon Boltzmann transport with three-phonon scattering and randomly sampled four-phonon processes, after a fit of force constants to given forces (24 atoms, 243 three-phonon q-points): 6.9 min on 16 vCPUs (AMD EPYC).", "Together these used 37 vCPU-hours."]}}